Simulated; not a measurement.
{"formula": "BiMgF6", "space_group": "R-3", "property": "dielectric response", "method": {"name": "PBEsol perturbation theory, at 0 K", "program": "dft", "known_error": "In our tests of PBEsol on magnetic insulators, nearly all with a U, the electronic permittivity was typically 17% above the measured one (17 crystals, whose mean errors ran from 5 to 40%), and the static one typically 15% off, mostly too high, and at worst by about 43% (19, many measured at room temperature)."}, "notes": ["The values leave out spin–orbit coupling.", "The remaining notes are on the crystal's structure and ground state.", "r²SCAN can choose the wrong magnetic order, or give one to a crystal that really has none."], "caution": "The crystal's structure or ground state is in some doubt; see the notes after the results.", "values": {"static_permittivity": null, "electronic_permittivity": null, "ionic_permittivity": null, "refractive_index": null, "principal_refractive_indices": null, "birefringence": null, "reflectance_below_the_gap": null, "electronic_polarisability_Å3_per_formula_unit": null, "static_permittivity_tensor": null, "electronic_permittivity_tensor": null, "born_charges_e": null, "infrared_active_frequencies_cm-1": null, "permittivity_that_each_adds": null, "other_optical_frequencies_cm-1": null, "highest_polar_longitudinal_frequency_cm-1": null}, "structure": {"cell": {"a": 5.236, "c": 14.4}, "sites": [["Bi", "3a", 0, 0, 0], ["Mg", "3b", 0, 0, 0.5], ["F", "18f", 0.0157, 0.3696, 0.247]], "relaxed_in": "r²SCAN", "starting_structure": "a calculated one from the Materials Project"}, "ground_state": {"method": "r²SCAN", "program": "dft", "energy_above_hull_meV_per_atom": 69, "magnetic_order": "ferromagnetic", "kind_of_order_is_decided_in_this_method": false}, "notes_on_the_results": {"notes": ["No permittivity is given. In r²SCAN the gap is under 0.3 eV, so the crystal was relaxed again in PBEsol. These results are for that crystal, and the structure that is given is the one from which it began. The new cell is 6.0% larger. In PBEsol the crystal has no gap, so it screens a steady field completely.", "The remaining notes are on the crystal's structure and ground state.", "Learned potentials relaxed some other structures of this formula and put them higher, and DFT didn't calculate them, so one may still be lower.", "The magnetic order is undecided, since a rougher run with opposed spins, which are slight within the atomic spheres, ended near or below parallel spins and wasn't followed up.", "In r²SCAN, a gap as narrow as this crystal's is often half the real one, or less.", "By the formula's charges, its Bi has a partly filled s shell, so in the real crystal those ions may split into two valences, and have no moments. In our tests the lowest forms of BaBiO₃, SrBiO₃ and BiO₂ had two Bi sites and no moments."]}, "run_times": {"this_property": ["PBEsol single point, 2 runs (8 atoms, spin-polarised): 6 s (98 k-points) and 21 s (9×9×9 k-mesh) on 4 vCPUs (Intel Xeon).", "PBEsol relaxation (8 atoms, 7×7×7 k-mesh, spin-polarised, 8 steps): 20 s on 16 vCPUs (Intel Xeon).", "PBEsol single point with band energies, 2 runs (8 atoms, 9×9×9 k-mesh, spin-polarised): 11 s (bands at 34 k-points) and 14 s (bands at 294 k-points) on 16 vCPUs (Intel Xeon).", "Together these used 14 vCPU-minutes."]}}